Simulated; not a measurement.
{"reaction": "CuCl(NCMe) → CuCl + MeCN", "what": "Loss of NCMe from (acetonitrile)chlorocopper as a neutral molecule, in the gas", "ligands": {"NCMe": "acetonitrile"}, "about": "Each species is calculated as one uncharged molecule in vacuum, in its lowest form found, whatever its form in a real solid, liquid or vapour. Molecules are chosen to fill series, and some have never been made.", "series": ["Loss of NCMe from MCl(NCMe) as a neutral molecule, in the gas", "Loss of L from CuClL as a neutral molecule, in the gas", "Loss of NCMe from Cu(NCMe)Z as a neutral molecule, in the gas"], "method": {"program": "The DFT code, in Gaussian basis sets, with all electrons and scalar relativity (X2C).", "structures": "Shapes, conformers and spins were searched with the learned potential OrbMol-v2. The lowest few of each spin were then relaxed in PBE0-D3(BJ), which also gave the harmonic vibrations. That used x2c-TZVPPall on C and H, and the energies' basis on other atoms.", "energies": "Single points on those structures, each with a search for lower electronic states, in x2c-TZVPPall (quadruple zeta from K on) with added diffuse functions, and with no counterpoise correction. Open shells are unrestricted, and so is a singlet where that lowers it. Each species has the spin that is lowest in ωB97M-V, which is the main method. ωB97M(2) is a double hybrid. Its second-order term can fail badly for a partly filled d shell, above all in the first row.", "CCSD(T)": "On restricted Hartree–Fock orbitals, in x2c-TZVPPall, plus MP2's change on going to x2c-QZVPPall with added diffuse functions. Hf to Hg instead have cc-pwCVTZ-PP and cc-pwCVQZ-PP, with core potentials. The valence is correlated, with any shells just under it, and the rest is frozen. It isn't extrapolated to a complete basis.", "thermal_terms": "An ideal gas at 1 bar, of rigid rotors with PBE0-D3(BJ)'s unscaled harmonic vibrations. The entropy of modes under about 100 cm⁻¹ is damped by Grimme's formula. Only one conformer counts, so entropies and free energies of floppy molecules are rough. All the methods share these terms, and the spin–orbit shift.", "charges_and_bond_orders": "Intrinsic charges and spin populations come from the DFT code's own form of intrinsic atomic orbitals, and bond orders are Wiberg–Mayer indices in similar orbitals.", "spin_orbit_coupling": "Only degenerate radicals' first-order lowering is counted, from their PBE0 orbitals, or for a free atom from the DFT code's built-in PBE atom."}, "check_against_measurements": "On 25 measured binding enthalpies of neutral ligands (mostly CO on transition metals, and amines and ethers on group 13), ωB97M-V is off by a mean of 13 kJ/mol (12%), and misses the marks that were set beforehand. Its changes between like molecules are 52% off, and 23 of the 27 clear ones have the right sign. The other methods' mean errors are PBE0-D3(BJ) 14% (a miss), r²SCAN-D4 17% (a miss), ωB97M(2) 27% (a miss), CCSD(T) 9.9% on 18. CCSD(T)'s leaves out 2 cases with a free Cu atom or opposed spins, withheld by a rule made after this check showed that such values can be far off.", "check_of_the_search": "Of 139 random reactions that were searched again, with 2.5 times the effort and other random starts, 0 of 263 species and 2 of 32 saddles came out over 4 kJ/mol lower. The largest fall in a barrier was 41 kJ/mol (13%). The reaction enthalpies moved by a mean of 0.1 kJ/mol (0.04%). That leaves out 1 whose repeat hadn't ended.", "doubts": ["Some of these results are doubtful; see the notes after them."], "products_less_reactants": {"enthalpy_at_298_K_kJ_per_mol": {"ωB97M-V": 159.5, "PBE0-D3(BJ)": 173.4, "r²SCAN-D4": 203.1, "ωB97M(2)": 191.6, "CCSD(T)": 186.2}, "agreement": "The 5 values agree on its sign. They span 44 kJ/mol, or 27% of ωB97M-V's.", "its_parts_kJ_per_mol": {"ωB97M-V electronic energy": 164.5, "spin–orbit shift": 0.0, "PBE0-D3(BJ) zero-point energy": -5.4, "heating to 298 K": 0.5}, "PBE0-D3(BJ)_entropy_at_298_K_J_per_mol_K": 145, "ωB97M-V_Gibbs_energy_at_1_bar_kJ_per_mol": {"298 K": 116, "500 K": 85, "700 K": 55}, "D3(BJ)_dispersion's_part_of_PBE0's_value_kJ_per_mol": 4.6}, "the_broken_bond_in_PBE0-D3(BJ)": {"ligand": "NCMe", "distances_Å": {"Cu–N": 1.811}, "bond_order": 0.38, "relaxed_force_constant_N_per_m": 211, "ligand's_intrinsic_charge_e": 0.08, "ligand's_Bader_charge_e": 0.04, "electronic_energy_to_part_the_unrelaxed_fragments_kJ_per_mol": 179, "their_relaxation_afterwards_kJ_per_mol": {"the rest": 0, "the ligand": 0}}, "ceilings_on_the_rate": {"method": "A rough ceiling, as no path was searched: the equilibrium constant, times the rate at which the two products would rejoin if every collision of hard spheres 5 Å across did so, and at most kT/h. A barrier to rejoining, a change of spin or the need to line up makes the real rate lower, perhaps by powers of ten. It's the forward rate alone, in the high-pressure limit, so a small molecule at a reactor's pressure can be far slower, and a surface far faster. The rates aren't checked against measurements, and an error of 10 kJ/mol changes one 8-fold at 300 °C. The methods share their entropies, whose error can be tenfold too, and isn't in the spread.", "200 °C": {"log10_of_the_rate_per_s": {"ωB97M-V": 0.0, "PBE0-D3(BJ)": -1.6, "r²SCAN-D4": -4.8, "ωB97M(2)": -3.6, "CCSD(T)": -3.0}, "spread_across_methods_in_powers_of_ten": 4.8, "in_ωB97M-V": {"set_by": "the products' parting", "ΔH_kJ_per_mol": 158, "log10_of_the_prefactor_of_exp(−ΔH/RT)_per_s": 17.4}}, "300 °C": {"log10_of_the_rate_per_s": {"ωB97M-V": 3.0, "PBE0-D3(BJ)": 1.8, "r²SCAN-D4": -0.9, "ωB97M(2)": 0.1, "CCSD(T)": 0.6}, "spread_across_methods_in_powers_of_ten": 4.0, "in_ωB97M-V": {"set_by": "the products' parting", "ΔH_kJ_per_mol": 157, "log10_of_the_prefactor_of_exp(−ΔH/RT)_per_s": 17.3}}, "400 °C": {"log10_of_the_rate_per_s": {"ωB97M-V": 5.2, "PBE0-D3(BJ)": 4.1, "r²SCAN-D4": 1.8, "ωB97M(2)": 2.7, "CCSD(T)": 3.1}, "spread_across_methods_in_powers_of_ten": 3.4, "in_ωB97M-V": {"set_by": "the products' parting", "ΔH_kJ_per_mol": 155, "log10_of_the_prefactor_of_exp(−ΔH/RT)_per_s": 17.3}}}, "species": [{"species": "CuCl(NCMe)", "name": "(acetonitrile)chlorocopper", "formula": "C2H3ClCuN", "spin": "singlet", "starts_relaxed": {"by the learned potential": 48, "by DFT, until clearly higher": 3}, "in_PBE0-D3(BJ)": {"bonds_to_the_centre": [{"ligand": "Cl", "count": 1, "distances_Å": {"Cu–Cl": 2.062}, "bond_order": 0.54, "relaxed_force_constant_N_per_m": 231, "ligand's_intrinsic_charge_e": -0.68}, {"ligand": "NCMe", "count": 1, "distances_Å": {"Cu–N": 1.811}, "bond_order": 0.38, "relaxed_force_constant_N_per_m": 211, "ligand's_intrinsic_charge_e": 0.08}], "angles_degrees": {"Cl–Cu–N": [180]}, "centre's_charge_e": {"intrinsic": 0.6, "Bader": 0.61}, "dipole_moment_D": 10.96, "highest_filled_level_eV": -6.71, "orbital_gap_eV": 5.76, "zero_point_energy_kJ_per_mol": 127.1, "entropy_at_298_K_J_per_mol_K": 334, "strongest_harmonic_infrared_bands_[cm⁻¹,km/mol]": [[188, 11], [309, 21], [453, 9], [992, 9], [1456, 26]], "atoms_Å": "Cu 0.000 0.000 0.000; Cl -0.679 -0.532 1.873; C 1.447 1.139 -3.996; C 0.973 0.765 -2.686; N 0.596 0.468 -1.645; H 1.566 0.249 -4.614; H 2.408 1.646 -3.910; H 0.730 1.811 -4.471"}}, {"species": "CuCl", "name": "copper monochloride", "formula": "ClCu", "spin": "singlet", "spins_tried": ["singlet", "triplet"], "starts_relaxed": {"by the learned potential": 14, "by DFT, until clearly higher": 2}, "in_PBE0-D3(BJ)": {"bonds_to_the_centre": [{"ligand": "Cl", "count": 1, "distances_Å": {"Cu–Cl": 2.05}, "bond_order": 0.71, "relaxed_force_constant_N_per_m": 229, "ligand's_intrinsic_charge_e": -0.6}], "centre's_charge_e": {"intrinsic": 0.6, "Bader": 0.56}, "dipole_moment_D": 4.89, "highest_filled_level_eV": -7.52, "orbital_gap_eV": 4.52, "zero_point_energy_kJ_per_mol": 2.5, "entropy_at_298_K_J_per_mol_K": 237, "strongest_harmonic_infrared_bands_[cm⁻¹,km/mol]": [[414, 19]], "atoms_Å": "Cu 0.000 0.000 0.000; Cl -1.298 -1.571 -0.228"}}, {"species": "MeCN", "name": "acetonitrile", "formula": "C2H3N", "smiles": "CC#N", "spin": "singlet"}], "notes_on_the_results": {"doubts": ["ωB97M-V's reaction energy is 27 kJ/mol below CCSD(T)'s 191 (both electronic), so the main value is unsure."]}, "run_times": ["search over shapes, conformers and spins, with the learned potential OrbMol-v2, 3 runs (2 to 8 atoms): 12 to 39 s each on 4 vCPUs (AMD EPYC).", "PBE0-D3(BJ) relaxations and vibrations, in the DFT code, 3 runs (2 to 8 atoms): 22 to 263 s each on 4 vCPUs (AMD EPYC).", "single points in four functionals, with PBE0's charges and bond orders, in the DFT code, 3 runs (2 to 8 atoms): 14 to 80 s each on 4 vCPUs (AMD EPYC).", "CCSD(T) in a triple-zeta basis, and MP2 in a quadruple-zeta one, in the DFT code (8 atoms): 70 s on 8 vCPUs (AMD EPYC).", "CCSD(T) in a triple-zeta basis, and MP2 in a quadruple-zeta one, in the DFT code, 2 runs (2 to 6 atoms): 6 to 8 s each on 4 vCPUs (AMD EPYC).", "PBE0-D3(BJ) single points of the two unrelaxed fragments, in the DFT code (2 atoms): 12 s on 4 vCPUs (AMD EPYC)."]}